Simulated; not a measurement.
{"formula": "Zr4NiRu3", "space_group": "Pmmm", "property": "orbital make-up of the electronic states", "method": {"name": "r²SCAN, with Löwdin's projections of the states", "program": "our DFT code", "known_error": "In our tests on 61 crystals, our DFT code and VASP agreed within 0.05 eV on a centre and 1 point on a share nine times in ten, but another choice of orbitals often changes a share by 10 to 60% of itself, and typically moves a centre by 0.1 eV, or by 0.3 for an early metal's d and 0.7 for a metal's p."}, "notes": ["Our DFT code projects the states on free atoms' orbitals, made orthogonal by Löwdin's method, and our own script averages over energy, so counts and shares are approximate.", "A shell's centre is the mean energy of the middle 80% of its filled states, over all its element's atoms, and its marks are the means around their 10% and 90% points. Its count includes its share of the bonds, so a formally empty shell has one too.", "Energies are from the Fermi level, and states are counted down to −12 eV, or −17 for Zr 4d. A shell may have gaps between its marks, so its centre is a mean and needn't be a level. Weight in a distant band can pull a mark far out, and the centre too.", "Densities of states are of both spins, and are converged to about 5%, except beside narrow peaks and in dips. Those at the Fermi level are averaged over about 0.1 eV, so beside a steep edge they take in its tail.", "The rest of the states lies in shells that aren't named, such as most elements' outer s, or in no orbital, as between the atoms. Most metals' empty p shells aren't projected on, so their neighbours' counts and shares take in part of that weight.", "The remaining notes are on the crystal's structure and ground state.", "r²SCAN can give a metal moments that are too large, or that the real one lacks, and can choose the wrong order."], "values": {"filled_shells": {"Zr 4d": {"electrons_per_atom": 3.0, "centre_eV": -2.8, "lower_mark_eV": -4.4, "upper_mark_eV": -0.7}, "Ni 3d": {"electrons_per_atom": 8.8, "centre_eV": -2.54, "lower_mark_eV": -3.7, "upper_mark_eV": -1.3}, "Ru 4d": {"electrons_per_atom": 7.4, "centre_eV": -2.79, "lower_mark_eV": -4.2, "upper_mark_eV": -1.5}}, "states_at_the_fermi_level_per_eV_per_atom": 0.36, "mean_states_per_eV_per_atom_in_ranges_from_the_fermi_level": {"−1.5 to 0 eV": 0.51, "−0.3 to 0 eV": 0.4, "0 to 0.3 eV": 0.49, "0 to 1.5 eV": 0.97}, "shares_at_the_fermi_level_percent": {"Zr 4d": 48, "Ru 4d": 21, "Ni 3d": 15, "the rest": 16}, "states_at_the_fermi_level_per_eV_per_atom_of_its_element": {"Zr 4d": 0.34, "Ni 3d": 0.42, "Ru 4d": 0.2}}, "structure": {"cell": {"a": 3.251, "b": 4.592, "c": 9.183}, "sites": [["Zr", "1a", 0, 0, 0], ["Zr", "1c", 0, 0, 0.5], ["Zr", "2r", 0, 0.5, 0.2474], ["Ni", "1f", 0.5, 0.5, 0], ["Ru", "1h", 0.5, 0.5, 0.5], ["Ru", "2s", 0.5, 0, 0.2491]], "relaxed_in": "r²SCAN", "starting_structure": "a calculated one from the Alexandria database"}, "ground_state": {"method": "r²SCAN", "program": "our DFT code", "energy_above_hull_meV_per_atom": 50, "magnetic_order": "antiferromagnetic"}, "notes_on_the_results": {"notes": ["Within 1.5 eV of the Fermi level the density of states, per eV and atom and averaged over about 0.1 eV, is highest (1.50) at +1.40 eV. Within 1.5 eV of the Fermi level it is lowest (0.35) at −0.85 eV."]}, "run_times": {"this_property": ["Our DFT code, r²SCAN single point with density of states (16 atoms, 7×7×7 k-mesh, 13×13×13 k-mesh for the density of states, spin-polarised): 3.0 min on 16 vCPUs (AMD EPYC)."]}}